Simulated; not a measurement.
{"series": "XPS lines: F at the O vacancy of amorphous SiO₂ in a stack of amorphous SiO₂ on amorphous InGaZnO₄, by its depth at interface 1, amorphous InGaZnO₄ under amorphous SiO₂", "what_changes": "its depth, and with it the local bonds and strain, which differ from site to site. The atom with the hole differs too, as each member says", "about": "These values are gathered from the members' own records, and the series may have further members that aren't given here. A pair of members is compared in the methods that have both. The methods disagree on it if two put it in opposite orders, each by more than any stated margin, and it's otherwise too close to tell if one is within that margin. Signs are counted likewise. A percentage is null where the mean size is within the margin. Agreement between methods doesn't show that they're right.", "quantities": [{"quantity": "the added atom's F 1s binding energy from the valence edge of amorphous InGaZnO₄, in eV, with the defect in charge +1", "methods_and_checks": ["XPS binding energies by ΔSCF in VASP 6.6.1, with plane waves to 420 eV and PAW potentials, in the screened hybrid HSE06, the meta-GGA r²SCAN and the GGA PBEsol, each self-consistent. A binding energy is the total energy with one core electron taken from one atom, less the ground state's, with the atoms held. The valence electrons relax about the hole. The hole is spherical and has no spin, and the other core electrons are frozen, so there are no multiplets, spin–orbit splittings, satellites or widths. The structures were relaxed beforehand in our DFT code's HSE06. The runs have the one k-point (¼, ¼, ¼). The electron leaves the cell, and the hole's periodic images are removed by this study's own solution of Komsa and Pasquarello's model, with the layers' calculated optical permittivities. That leaves a lone hole at its nearest interface, with the thick layer on each side going on for ever, and with any layer of under 8.5 Å between them as it is. No layer has free carriers. The defect has the lowest form that a search found near its site, from starts that were built by rule or proposed by learned potentials. It's named as it was built, and its bonds show what it became. Only a few of the added and near atoms have a hole. Most near ones were picked for a bond to an added atom or for the largest change of their potential in our DFT code, so they aren't typical. Each charge has the spin that a search for lower electronic states found in our DFT code, and keeps it with the hole. Of the charges that stayed at the defect, those given are up to three that HSE06 has lowest as the Fermi level crosses the upper half of the gap of amorphous InGaZnO₄, with the one at its top, and the neutral one of a bare O vacancy. None under −4 was tried, and those over +4 only for some impurities and added protons. The defect's own images are removed by that model too, with static permittivities, and its cell is lined up with the clean stack at the far atoms. Each binding energy is calculated as a difference from the same line in a gas, and put on an absolute scale by the measured F 1s at 694.23 eV in HF (as given in Huang, J. Chem. Theory Comput., 20, 7990, 2024). A shift uses no measured value. The valence edge of amorphous InGaZnO₄ is its bulk's, at the layer's middle in the clean stack, in each functional's own bands, and a crystal's includes spin–orbit coupling. Its distance from this cell's last filled level is our DFT code's, with r²SCAN's for PBEsol. A measurement from the Fermi level is higher by that level's height over the edge. Against measurements, this study's HSE06 values (r²SCAN's at metals) were off on average by 0.32 eV (28.4%) in 55 shifts of atoms at interfaces or defects (with the right sign in 50 of the 51 of 0.3 eV or more), 0.33 eV (12.1%) in 16 shifts between layers (with the right sign in 16 of the 16 of 0.3 eV or more) and 0.42 eV (42% of a typical shift of 1 eV) in 38 lines counted from another element's or from a metal's Fermi level. Our marks are 25% with nine right signs in ten for each of the first two groups, and 0.5 eV for the third. By those, the first misses. Without GeO₂'s values, whose miss led us to change Ge's PAW file, the first group was 0.29 eV (26.6%) off, and the first misses. 49 more measured values have no calculated one. A measured peak's assignment to a bonding is itself often inferred, and some were measured on another shell, as Ga's and Ge's 3d. As a test of the frozen core, HSE06's shifts between gas molecules were set against all-electron ΔSCF in PySCF: F 1s was, on average over 9 shifts, 0.05 eV (3%) off, mostly too large. Each value is one atom's, in one small model, and atoms of one bonding differ by a few tenths of an eV in a glass. The core is frozen but for the hole."], "members": [{"member": "a vacancy of O, with F (built at O105), 2.1 Å into the amorphous SiO₂ from interface 1: F246, added, with bonds to one Si", "note": "With the defect in charge +1, O107 lies 1.6 Å from its own site in the clean stack; 15 bonds beyond the defect's own atoms have formed or broken, so the changes include a rearrangement of the stack.", "HSE06": 684.09, "r²SCAN": 684.98, "PBEsol": 685.11}, {"member": "a vacancy of O, with F (built at O238), 5.7 Å into the amorphous SiO₂ from interface 1: F246, added, with bonds to one Si", "HSE06": 684.06, "r²SCAN": 684.97, "PBEsol": 685.16}], "agreement": {"margin": 0.1, "all methods": {"on_each_member's_sign": {"agree": 2, "disagree": 0}, "on_each_pair's_order": {"agree": 0, "disagree": 0, "too_close_to_tell": 1}}, "r²SCAN against HSE06": {"on_each_member's_sign": {"agree": 2, "disagree": 0}, "on_each_pair's_order": {"agree": 0, "disagree": 0, "too_close_to_tell": 1}, "mean_difference": 0.9, "mean_absolute_difference_as_percent_of_the_mean_size": 0.1, "mean_absolute_difference_in_changes_between_members_as_percent_of_their_mean_size": null}, "PBEsol against HSE06": {"on_each_member's_sign": {"agree": 2, "disagree": 0}, "on_each_pair's_order": {"agree": 0, "disagree": 0, "too_close_to_tell": 1}, "mean_difference": 1.06, "mean_absolute_difference_as_percent_of_the_mean_size": 0.2, "mean_absolute_difference_in_changes_between_members_as_percent_of_their_mean_size": null}}}, {"quantity": "the change that the defect makes in an atom's O 1s binding energy, in eV, with the defect in charge +1", "methods_and_checks": ["XPS binding energies by ΔSCF in VASP 6.6.1, with plane waves to 420 eV and PAW potentials, in the screened hybrid HSE06, the meta-GGA r²SCAN and the GGA PBEsol, each self-consistent. A binding energy is the total energy with one core electron taken from one atom, less the ground state's, with the atoms held. The valence electrons relax about the hole. The hole is spherical and has no spin, and the other core electrons are frozen, so there are no multiplets, spin–orbit splittings, satellites or widths. The structures were relaxed beforehand in our DFT code's HSE06. The runs have the one k-point (¼, ¼, ¼). The electron leaves the cell, and the hole's periodic images are removed by this study's own solution of Komsa and Pasquarello's model, with the layers' calculated optical permittivities. That leaves a lone hole at its nearest interface, with the thick layer on each side going on for ever, and with any layer of under 8.5 Å between them as it is. No layer has free carriers. The defect has the lowest form that a search found near its site, from starts that were built by rule or proposed by learned potentials. It's named as it was built, and its bonds show what it became. Only a few of the added and near atoms have a hole. Most near ones were picked for a bond to an added atom or for the largest change of their potential in our DFT code, so they aren't typical. Each charge has the spin that a search for lower electronic states found in our DFT code, and keeps it with the hole. Of the charges that stayed at the defect, those given are up to three that HSE06 has lowest as the Fermi level crosses the upper half of the gap of amorphous InGaZnO₄, with the one at its top, and the neutral one of a bare O vacancy. None under −4 was tried, and those over +4 only for some impurities and added protons. The defect's own images are removed by that model too, with static permittivities, and its cell is lined up with the clean stack at the far atoms. Each binding energy is calculated as a difference from the same line in a gas, and put on an absolute scale by the measured O 1s at 539.9 eV in H₂O (as given in Huang, J. Chem. Theory Comput., 20, 7990, 2024). A shift uses no measured value. The valence edge of amorphous InGaZnO₄ is its bulk's, at the layer's middle in the clean stack, in each functional's own bands, and a crystal's includes spin–orbit coupling. Its distance from this cell's last filled level is our DFT code's, with r²SCAN's for PBEsol. A measurement from the Fermi level is higher by that level's height over the edge. Against measurements, this study's HSE06 values (r²SCAN's at metals) were off on average by 0.32 eV (28.4%) in 55 shifts of atoms at interfaces or defects (with the right sign in 50 of the 51 of 0.3 eV or more), 0.33 eV (12.1%) in 16 shifts between layers (with the right sign in 16 of the 16 of 0.3 eV or more) and 0.42 eV (42% of a typical shift of 1 eV) in 38 lines counted from another element's or from a metal's Fermi level. Our marks are 25% with nine right signs in ten for each of the first two groups, and 0.5 eV for the third. By those, the first misses. Without GeO₂'s values, whose miss led us to change Ge's PAW file, the first group was 0.29 eV (26.6%) off, and the first misses. 49 more measured values have no calculated one. A measured peak's assignment to a bonding is itself often inferred, and some were measured on another shell, as Ga's and Ge's 3d. Of the shifts in the first two groups, O's 12 were 0.50 eV (32.1%) off. As a test of the frozen core, HSE06's shifts between gas molecules were set against all-electron ΔSCF in PySCF: O 1s was, on average over 15 shifts, 0.02 eV (1%) off. Each value is one atom's, in one small model, and atoms of one bonding differ by a few tenths of an eV in a glass. The core is frozen but for the hole."], "members": [{"member": "a vacancy of O, with F (built at O105), 2.1 Å into the amorphous SiO₂ from interface 1: O107, 2.6 Å from the defect's centre, with bonds to one In, one Si and one Zn", "note": "With the defect in charge +1, O107 lies 1.6 Å from its own site in the clean stack; 15 bonds beyond the defect's own atoms have formed or broken, so the changes include a rearrangement of the stack.", "HSE06": 1.19, "r²SCAN": 1.13, "PBEsol": 1.08}, {"member": "a vacancy of O, with F (built at O238), 5.7 Å into the amorphous SiO₂ from interface 1: O127, 4.6 Å from the defect's centre, with bonds to two Si", "HSE06": 2.5, "r²SCAN": 2.49, "PBEsol": 2.36}], "agreement": {"margin": 0.1, "all methods": {"on_each_member's_sign": {"agree": 2, "disagree": 0}, "on_each_pair's_order": {"agree": 1, "disagree": 0}}, "r²SCAN against HSE06": {"on_each_member's_sign": {"agree": 2, "disagree": 0}, "on_each_pair's_order": {"agree": 1, "disagree": 0}, "mean_difference": -0.035, "mean_absolute_difference_as_percent_of_the_mean_size": 1.9, "mean_absolute_difference_in_changes_between_members_as_percent_of_their_mean_size": 3.8}, "PBEsol against HSE06": {"on_each_member's_sign": {"agree": 2, "disagree": 0}, "on_each_pair's_order": {"agree": 1, "disagree": 0}, "mean_difference": -0.125, "mean_absolute_difference_as_percent_of_the_mean_size": 6.8, "mean_absolute_difference_in_changes_between_members_as_percent_of_their_mean_size": 2.3}}}, {"quantity": "the change that the defect makes in an atom's Si 2p binding energy, in eV, with the defect in charge +1", "methods_and_checks": ["XPS binding energies by ΔSCF in VASP 6.6.1, with plane waves to 420 eV and PAW potentials, in the screened hybrid HSE06, the meta-GGA r²SCAN and the GGA PBEsol, each self-consistent. A binding energy is the total energy with one core electron taken from one atom, less the ground state's, with the atoms held. The valence electrons relax about the hole. The hole is spherical and has no spin, and the other core electrons are frozen, so there are no multiplets, spin–orbit splittings, satellites or widths. The structures were relaxed beforehand in our DFT code's HSE06. The runs have the one k-point (¼, ¼, ¼). The electron leaves the cell, and the hole's periodic images are removed by this study's own solution of Komsa and Pasquarello's model, with the layers' calculated optical permittivities. That leaves a lone hole at its nearest interface, with the thick layer on each side going on for ever, and with any layer of under 8.5 Å between them as it is. No layer has free carriers. The defect has the lowest form that a search found near its site, from starts that were built by rule or proposed by learned potentials. It's named as it was built, and its bonds show what it became. Only a few of the added and near atoms have a hole. Most near ones were picked for a bond to an added atom or for the largest change of their potential in our DFT code, so they aren't typical. Each charge has the spin that a search for lower electronic states found in our DFT code, and keeps it with the hole. Of the charges that stayed at the defect, those given are up to three that HSE06 has lowest as the Fermi level crosses the upper half of the gap of amorphous InGaZnO₄, with the one at its top, and the neutral one of a bare O vacancy. None under −4 was tried, and those over +4 only for some impurities and added protons. The defect's own images are removed by that model too, with static permittivities, and its cell is lined up with the clean stack at the far atoms. Each binding energy is calculated as a difference from the same line in a gas, and put on an absolute scale by the measured Si 2p at 107.3 eV in SiH₄ (as given in Ozaki, arXiv:1607.05544, 2016). A shift uses no measured value. The valence edge of amorphous InGaZnO₄ is its bulk's, at the layer's middle in the clean stack, in each functional's own bands, and a crystal's includes spin–orbit coupling. Its distance from this cell's last filled level is our DFT code's, with r²SCAN's for PBEsol. A measurement from the Fermi level is higher by that level's height over the edge. Against measurements, this study's HSE06 values (r²SCAN's at metals) were off on average by 0.32 eV (28.4%) in 55 shifts of atoms at interfaces or defects (with the right sign in 50 of the 51 of 0.3 eV or more), 0.33 eV (12.1%) in 16 shifts between layers (with the right sign in 16 of the 16 of 0.3 eV or more) and 0.42 eV (42% of a typical shift of 1 eV) in 38 lines counted from another element's or from a metal's Fermi level. Our marks are 25% with nine right signs in ten for each of the first two groups, and 0.5 eV for the third. By those, the first misses. Without GeO₂'s values, whose miss led us to change Ge's PAW file, the first group was 0.29 eV (26.6%) off, and the first misses. 49 more measured values have no calculated one. A measured peak's assignment to a bonding is itself often inferred, and some were measured on another shell, as Ga's and Ge's 3d. Of the shifts in the first two groups, Si's 36 were 0.20 eV (10.8%) off. As a test of the frozen core, HSE06's shifts between gas molecules were set against all-electron ΔSCF in PySCF: Si 2p was, on average over 5 shifts, 0.26 eV (12%) too large. Each value is one atom's, in one small model, and atoms of one bonding differ by a few tenths of an eV in a glass. The core is frozen but for the hole."], "members": [{"member": "a vacancy of O, with F (built at O105), 2.1 Å into the amorphous SiO₂ from interface 1: Si174, bonded to the added F, with bonds to three O and one F", "note": "With the defect in charge +1, O107 lies 1.6 Å from its own site in the clean stack; 15 bonds beyond the defect's own atoms have formed or broken, so the changes include a rearrangement of the stack.", "HSE06": 0.77, "r²SCAN": 0.73, "PBEsol": 0.66}, {"member": "a vacancy of O, with F (built at O238), 5.7 Å into the amorphous SiO₂ from interface 1: Si142, bonded to the added F, with bonds to three O and one F", "HSE06": 0.72, "r²SCAN": 0.71, "PBEsol": 0.67}, {"member": "a vacancy of O, with F (built at O238), 5.7 Å into the amorphous SiO₂ from interface 1: Si171, 3.0 Å from the defect's centre, with bonds to four O", "HSE06": 0.43, "r²SCAN": 0.42, "PBEsol": 0.39}], "agreement": {"margin": 0.1, "all methods": {"on_each_member's_sign": {"agree": 3, "disagree": 0}, "on_each_pair's_order": {"agree": 2, "disagree": 0, "too_close_to_tell": 1}}, "r²SCAN against HSE06": {"on_each_member's_sign": {"agree": 3, "disagree": 0}, "on_each_pair's_order": {"agree": 2, "disagree": 0, "too_close_to_tell": 1}, "mean_difference": -0.02, "mean_absolute_difference_as_percent_of_the_mean_size": 3.1, "mean_absolute_difference_in_changes_between_members_as_percent_of_their_mean_size": 8.8}, "PBEsol against HSE06": {"on_each_member's_sign": {"agree": 3, "disagree": 0}, "on_each_pair's_order": {"agree": 2, "disagree": 0, "too_close_to_tell": 1}, "mean_difference": -0.0667, "mean_absolute_difference_as_percent_of_the_mean_size": 10.4, "mean_absolute_difference_in_changes_between_members_as_percent_of_their_mean_size": 20.6}}}]}